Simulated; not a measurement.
{"material": "amorphous SiO₂/largely crystalline HfO₂ with an oxide layer of 50% La and 50% Mo", "family": "dipole layers between amorphous silica and largely crystalline hafnia", "design": {"dopant": "La", "codopant": "Mo", "share": 50}, "added_cations_1e14_per_cm2": {"La": 3.63, "Mo": 3.63}, "method": "Learned potentials made this structure. NEP89 quenched the two films, and PET-MAD relaxed them, and then, with every mass set to 25 u, melted the middle of the stack at 5000 K, held it at 3200 K for 4.5 ps, cooled it to 1400 K in 9 ps and then to 100 K, and relaxed it. r²SCAN at 500 eV (PAW, Γ point, dipole correction) then relaxed it for up to 12 steps, towards 0.12 eV/Å. Atoms tagged 0 stayed where the potentials put them, and those tagged 2 moved as one body. The undoped stacks' and crystalline oxides' values were calculated beforehand in the DFT code, with the same PAW files. A threshold shift is the vacuum step of a blank, which is the same stack with a layer of HfO₂, less this stack's.", "check_against_measurements": "This method missed its check: for six elements, differences between mean shifts were 0.32 V off, where 0.25 was allowed and predicting no change gives 0.44. That supports a large change's direction, and not its size. The other quantities are unchecked. No measured shift was compared for Mo.", "limits": "There is no silicon channel, gate metal or fixed charge, and the layer was put at the interface by hand. The potentials have no explicit long-range electrostatics. PET-MAD's energies favour large dipoles more than r²SCAN's do, so it probably exaggerates differences between layers. The slab's free faces can set its gap. The melt's height is fixed by an assumed volume for each oxide, which the added thickness mostly repeats.", "note": "This is one small glass. Its step scatters from glass to glass by 0.6 to 1.2 V, depending on the layer, so only the mean of many is a prediction. A state's shares are as the DFT code divides it among the atoms, and another division would give other shares.", "zero_of_the_shifts": "The blank only adds HfO₂ to HfO₂, which should shift nothing, yet its vacuum step lies 0.26 ± 0.05 V from that of the stack with no layer, for an unknown cause. So the zero of these shifts is unsure by about that much, and those from the blank were mostly more negative than the measured ones.", "threshold_shift_of_all_cells_V": {"mean": -0.446, "standard_error": 0.066, "cells": 127, "mean_from_the_stack_with_no_layer": -0.179}, "r2SCAN": {"vacuum_step_hafnia_less_silica_eV": -0.633, "slab_gap_eV": 2.27, "highest_filled_state_shares": {"O": 0.95, "Si": 0.0, "Hf": 0.05, "La": 0.0, "Mo": 0.0}, "lowest_empty_state_shares": {"O": 0.38, "Si": 0.0, "Hf": 0.0, "La": 0.03, "Mo": 0.59}, "threshold_shift_V": -0.993, "largest_force_left_eV_per_angstrom": 0.771, "dopants": {"La": {"effective_coordination_number": 5.18, "oxygen_bond_angstrom": 2.412, "share_of_its_oxygens_on_Si": 0.22, "share_of_its_oxygens_on_Hf": 0.44}, "Mo": {"effective_coordination_number": 3.91, "oxygen_bond_angstrom": 1.778, "share_of_its_oxygens_on_Si": 0.19, "share_of_its_oxygens_on_Hf": 0.25}}, "Si_O_Si_bridges": 45, "oxygens_on_one_Si": 6, "O_O_bonds": 0}, "structure_from_the_learned_potentials": {"cell_angstrom": [10.5, 10.5, 30.0], "elements": "O Si O O O O O O O O O O O Si Si Si O O Si Si O O O O Si Si O Si Si O Si O Si O O O O Si O Si Si O O O Si O O O O O Si O O O O O O O Si O Si O Si O O Si Si Si Si O O O O Hf O O O Hf O O O Hf O O Hf O O Hf Hf O O Hf O O O O Hf O O O O Hf Hf O Hf O Hf Hf O Hf O O O Hf O O Hf O O Hf O O O Hf Hf O Hf O O O O Hf Hf O O Hf O O O O O Hf O O O O O O O O La O O La O O O Mo O O O O Mo Mo O La Mo O La O", "tags": "10011000111011110011001000001110011011000111110101101001111000011100110012112122211122112221111112212122222121121222112122112111221221122111222111111111111111111111111111", "positions_angstrom": [[5.126, 9.856, 10.56], [8.002, 7.991, 5.936], [7.133, 3.147, 7.307], [8.06, 6.458, 9.319], [1.251, 6.367, 10.386], [8.863, 3.274, 5.399], [6.727, 7.056, 5.549], [1.797, 2.548, 8.386], [10.358, 7.818, 12.082], [5.39, 5.888, 12.715], [3.332, 7.931, 9.839], [3.029, 1.208, 6.472], [9.443, 10.312, 11.987], [5.38, 0.001, 12.045], [9.61, 3.732, 11.514], [2.447, 7.611, 14.01], [7.755, 9.486, 5.274], [6.931, 1.698, 5.05], [5.023, 5.067, 11.417], [2.728, 0.221, 13.29], [6.109, 5.636, 7.682], [7.339, 0.576, 7.41], [10.275, 3.603, 10.037], [2.779, 5.827, 8.287], [5.842, 5.8, 6.095], [6.678, 1.872, 8.177], [9.803, 2.257, 7.854], [6.895, 0.259, 5.851], [4.584, 8.876, 9.364], [1.894, 6.554, 12.933], [0.651, 6.428, 11.876], [10.271, 7.116, 8.067], [10.006, 3.238, 6.536], [10.048, 2.354, 12.316], [5.307, 3.441, 11.533], [5.298, 10.439, 5.854], [6.034, 5.396, 10.214], [6.673, 2.665, 11.185], [10.113, 4.796, 6.982], [2.876, 5.554, 6.688], [8.895, 7.682, 8.725], [7.021, 2.152, 9.703], [7.973, 3.555, 11.664], [3.968, 0.732, 12.408], [9.169, 8.752, 11.466], [6.214, 7.19, 16.226], [8.03, 8.326, 7.52], [3.555, 5.382, 10.797], [1.516, 6.285, 6.103], [5.796, 9.574, 13.262], [0.083, 0.935, 11.686], [4.183, 9.732, 8.019], [6.537, 1.24, 12.02], [0.881, 2.665, 5.887], [4.234, 6.1, 5.964], [9.275, 8.777, 9.846], [2.722, 9.114, 13.507], [1.4, 0.558, 12.479], [2.763, 6.389, 9.8], [3.01, 3.944, 6.494], [10.464, 6.344, 6.643], [6.355, 4.455, 5.279], [4.367, 0.51, 7.057], [10.171, 5.126, 12.134], [0.351, 1.095, 10.098], [6.466, 6.37, 9.055], [2.219, 2.569, 6.806], [7.271, 3.165, 5.694], [0.334, 2.38, 9.1], [5.779, 7.832, 9.059], [9.401, 7.14, 5.637], [5.075, 1.674, 7.96], [1.326, 7.689, 15.19], [9.073, 9.954, 24.522], [4.091, 5.5, 17.196], [2.061, 9.507, 19.273], [5.572, 8.49, 23.129], [9.05, 5.672, 20.803], [2.073, 0.713, 22.942], [2.074, 3.238, 23.131], [7.323, 0.747, 24.898], [7.243, 8.32, 19.738], [2.111, 4.265, 19.258], [5.565, 9.544, 19.221], [7.322, 7.372, 23.419], [3.821, 5.998, 24.89], [10.396, 8.487, 17.443], [3.801, 3.082, 19.535], [2.073, 9.955, 24.524], [3.824, 8.806, 24.95], [9.071, 0.708, 22.939], [5.509, 0.428, 20.859], [7.304, 1.836, 21.15], [3.935, 3.904, 14.617], [2.044, 1.771, 19.3], [7.305, 7.062, 21.324], [7.363, 3.076, 19.436], [3.823, 0.748, 24.894], [2.073, 8.488, 23.131], [5.432, 1.652, 19.264], [5.574, 5.964, 22.937], [2.112, 5.652, 20.813], [3.823, 2.123, 23.423], [9.073, 3.233, 23.134], [5.573, 4.707, 24.519], [7.32, 3.558, 24.949], [3.821, 7.374, 23.421], [0.376, 3.149, 19.597], [7.322, 8.806, 24.946], [3.778, 8.349, 19.624], [5.596, 7.046, 19.324], [0.324, 3.555, 24.949], [9.067, 4.262, 19.27], [5.574, 9.956, 24.522], [9.074, 8.485, 23.131], [0.32, 5.996, 24.899], [8.948, 0.424, 20.842], [3.802, 7.087, 21.256], [9.076, 5.957, 22.938], [2.006, 0.46, 20.786], [2.067, 5.962, 22.94], [3.823, 3.557, 24.948], [0.332, 4.596, 21.054], [0.433, 8.204, 19.566], [0.322, 7.368, 23.424], [1.181, 3.983, 14.808], [5.599, 5.615, 20.786], [3.805, 1.861, 21.243], [0.323, 8.804, 24.95], [7.322, 5.999, 24.89], [5.608, 4.156, 19.243], [2.072, 4.706, 24.522], [7.322, 2.12, 23.424], [0.377, 7.099, 21.271], [2.077, 7.013, 19.295], [0.323, 2.12, 23.423], [5.573, 3.24, 23.128], [9.03, 7.208, 19.411], [3.883, 8.36, 17.437], [0.381, 1.852, 21.313], [5.575, 0.714, 22.942], [9.073, 4.705, 24.522], [0.321, 0.745, 24.894], [9.322, 1.719, 19.377], [0.14, 9.8, 20.8], [10.173, 1.614, 15.181], [7.502, 2.144, 17.613], [8.924, 7.573, 15.064], [7.901, 0.06, 15.84], [8.746, 3.777, 14.932], [9.609, 0.578, 17.347], [10.273, 5.648, 16.58], [8.412, 9.84, 18.954], [7.954, 1.507, 14.21], [3.819, 7.125, 14.741], [2.786, 1.062, 14.699], [5.597, 1.714, 15.102], [10.275, 7.292, 16.092], [3.859, 2.5, 17.124], [7.789, 8.205, 11.965], [3.795, 9.816, 21.06], [7.333, 4.575, 21.037], [10.335, 3.379, 15.656], [3.966, 2.402, 15.367], [0.145, 2.967, 17.412], [6.063, 0.504, 17.297], [4.494, 6.982, 16.502], [7.244, 9.746, 21.202], [6.625, 7.482, 13.704], [3.853, 4.534, 21.029]]}, "structure_after_r2SCAN": {"cell_angstrom": [10.5, 10.5, 30.0], "elements": "O Si O O O O O O O O O O O Si Si Si O O Si Si O O O O Si Si O Si Si O Si O Si O O O O Si O Si Si O O O Si O O O O O Si O O O O O O O Si O Si O Si O O Si Si Si Si O O O O Hf O O O Hf O O O Hf O O Hf O O Hf Hf O O Hf O O O O Hf O O O O Hf Hf O Hf O Hf Hf O Hf O O O Hf O O Hf O O Hf O O O Hf Hf O Hf O O O O Hf Hf O O Hf O O O O O Hf O O O O O O O O La O O La O O O Mo O O O O Mo Mo O La Mo O La O", "tags": "10011000111011110011001000001110011011000111110101101001111000011100110012112122211122112221111112212122222121121222112122112111221221122111222111111111111111111111111111", "positions_angstrom": [[5.162, 9.814, 10.508], [8.002, 7.991, 5.936], [7.133, 3.147, 7.307], [8.074, 6.42, 9.263], [1.246, 6.306, 10.399], [8.863, 3.274, 5.399], [6.727, 7.056, 5.549], [1.797, 2.548, 8.386], [10.37, 7.748, 12.083], [5.352, 5.902, 12.784], [3.311, 7.925, 9.824], [3.029, 1.208, 6.472], [9.296, 10.252, 11.953], [5.281, -0.057, 11.994], [9.609, 3.608, 11.53], [2.311, 7.312, 14.039], [7.755, 9.486, 5.274], [6.931, 1.698, 5.05], [5.037, 5.103, 11.453], [2.58, -0.159, 13.223], [6.109, 5.636, 7.682], [7.339, 0.576, 7.41], [10.276, 3.538, 10.05], [2.779, 5.827, 8.287], [5.842, 5.8, 6.095], [6.678, 1.872, 8.177], [9.803, 2.257, 7.854], [6.895, 0.259, 5.851], [4.572, 8.84, 9.332], [1.767, 6.227, 12.996], [0.586, 6.313, 11.868], [10.271, 7.116, 8.067], [10.006, 3.238, 6.536], [10.153, 2.267, 12.316], [5.31, 3.477, 11.548], [5.298, 10.439, 5.854], [6.067, 5.448, 10.273], [6.639, 2.639, 11.204], [10.113, 4.796, 6.982], [2.876, 5.554, 6.688], [8.895, 7.682, 8.725], [6.981, 2.122, 9.716], [7.984, 3.427, 11.681], [3.795, 0.466, 12.362], [9.106, 8.65, 11.553], [5.959, 6.626, 16.445], [8.03, 8.326, 7.52], [3.579, 5.409, 10.804], [1.516, 6.285, 6.103], [5.824, 9.601, 13.242], [0.002, 0.807, 11.661], [4.183, 9.732, 8.019], [6.364, 1.233, 12.037], [0.881, 2.665, 5.887], [4.234, 6.1, 5.964], [9.18, 8.704, 9.921], [2.695, 8.718, 13.338], [1.271, 0.201, 12.396], [2.751, 6.377, 9.806], [3.01, 3.944, 6.494], [10.464, 6.344, 6.643], [6.355, 4.455, 5.279], [4.367, 0.51, 7.057], [10.076, 5.045, 12.119], [0.315, 1.026, 10.072], [6.476, 6.359, 9.057], [2.219, 2.569, 6.806], [7.271, 3.165, 5.694], [0.332, 2.331, 9.104], [5.773, 7.813, 9.023], [9.401, 7.14, 5.637], [5.075, 1.674, 7.96], [1.157, 7.491, 15.19], [8.483, 9.081, 24.643], [3.669, 4.97, 17.205], [1.45, 8.695, 19.395], [4.983, 7.618, 23.249], [8.46, 4.784, 20.92], [1.483, -0.159, 23.063], [1.484, 2.366, 23.251], [6.734, -0.125, 25.018], [6.722, 7.456, 19.847], [1.474, 3.446, 19.373], [5.174, 8.796, 19.261], [6.732, 6.499, 23.539], [3.232, 5.126, 25.01], [9.981, 7.621, 17.507], [3.174, 2.275, 19.67], [1.484, 9.083, 24.644], [3.234, 7.934, 25.07], [8.481, -0.165, 23.06], [4.986, -0.409, 20.946], [6.721, 0.979, 21.243], [3.664, 3.638, 14.846], [1.463, 0.946, 19.444], [6.708, 6.215, 21.426], [6.74, 2.227, 19.563], [3.234, -0.125, 25.014], [1.484, 7.616, 23.252], [4.77, 0.847, 19.366], [4.984, 5.092, 23.058], [1.488, 4.843, 20.913], [3.233, 1.25, 23.544], [8.483, 2.361, 23.254], [4.984, 3.835, 24.64], [6.73, 2.685, 25.069], [3.232, 6.502, 23.541], [-0.216, 2.279, 19.744], [6.732, 7.933, 25.066], [3.162, 7.489, 19.704], [5.007, 6.265, 19.448], [-0.265, 2.682, 25.069], [8.466, 3.34, 19.398], [4.984, 9.084, 24.643], [8.485, 7.612, 23.251], [-0.269, 5.123, 25.019], [8.487, -0.452, 20.994], [3.214, 6.242, 21.359], [8.487, 5.085, 23.058], [1.473, -0.4, 20.919], [1.478, 5.09, 23.06], [3.234, 2.685, 25.069], [-0.268, 3.718, 21.187], [-0.248, 7.447, 19.73], [-0.267, 6.496, 23.544], [1.248, 2.626, 15.211], [4.988, 4.79, 20.894], [3.226, 1.002, 21.377], [-0.266, 7.932, 25.071], [6.733, 5.126, 25.01], [5.006, 3.344, 19.357], [1.483, 3.834, 24.642], [6.732, 1.248, 23.544], [-0.246, 6.238, 21.373], [1.484, 6.224, 19.421], [-0.266, 1.247, 23.543], [4.983, 2.368, 23.249], [8.43, 6.242, 19.498], [3.462, 7.782, 17.533], [-0.236, 0.987, 21.422], [4.986, -0.158, 23.062], [8.484, 3.833, 24.643], [-0.269, -0.127, 25.015], [8.731, 0.807, 19.458], [-0.322, 8.938, 21.118], [9.604, 0.624, 15.306], [6.85, 1.188, 17.723], [8.772, 6.892, 15.024], [7.019, -0.825, 15.888], [8.672, 3.064, 15.035], [8.757, -0.335, 17.468], [10.411, 4.997, 16.307], [8.33, 8.756, 19.274], [7.178, 0.933, 14.491], [3.641, 6.829, 14.854], [2.574, 0.497, 14.686], [4.955, 1.341, 15.319], [10.187, 6.665, 16.006], [3.211, 1.954, 17.288], [7.794, 8.045, 12.171], [3.282, 8.954, 21.1], [6.719, 3.715, 21.145], [10.092, 2.31, 15.759], [3.303, 2.118, 15.51], [-0.457, 2.088, 17.51], [5.081, -0.192, 17.34], [4.221, 6.45, 16.601], [6.738, 8.905, 21.272], [6.555, 7.427, 13.937], [3.238, 3.71, 21.145]]}, "run_times": ["melt and quench of 2 cells with the learned potential PET-MAD, 64 runs (170 atoms): 2,538 to 6,444 s each on 4 vCPUs (AMD EPYC, Intel Xeon).", "r²SCAN relaxation, 128 runs (170 atoms): 143 to 1,009 s each on 16 vCPUs (AMD EPYC, Intel Xeon).", "HSE06 single point, 4 runs (170 atoms): 505 to 1,265 s each on 16 vCPUs (AMD EPYC, Intel Xeon)."]}